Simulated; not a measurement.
{"formula": "Y2AlSi2", "space_group": "Immm", "property": "electron–phonon coupling and superconductivity", "method": {"name": "Harmonic phonons and their coupling to the electrons by linear response in r²SCAN, without spin–orbit coupling, and then the isotropic Eliashberg equations, with an assumed μ* of 0.13, the conventional value (arXiv:cond-mat/9604124), which we take at the phonons' root mean square energy", "program": "dft", "known_error": "In our tests on 39 superconductors it gave 0.3 to 5.5 times the measured transition temperature, and typically 1.3 times, on 20 its λ was typically 1.5 times the value inferred from experiment, and a few metals that hardly superconduct, or don't, got transitions of up to 12 K."}, "notes": ["The mesh of phonons stands for a supercell 12 Å wide. The electrons' smearing of 0.4 eV, with which the phonons were calculated, can hide a weak charge-density wave. For the sums over the Fermi surface, the phonons and their coupling were interpolated onto a much denser mesh.", "A transition temperature of zero means that none was found down to 0.1 K.", "Our own script gets the gap at 0 K, which is Δ and not 2Δ, from the isotropic transition by Mitrović's fit, the coherence length from that gap, and the penetration depth from λ and the plasma energy, as means over directions for a crystal without defects."], "caution": "Some of these results are doubtful; see the notes after them.", "structure": {"cell": {"a": 4.076, "b": 5.706, "c": 8.755}, "sites": [["Y", "4i", 0, 0, 0.2894], ["Al", "2b", 0, 0.5, 0.5], ["Si", "4g", 0, 0.2898, 0]], "relaxed_in": "r²SCAN", "starting_structure": "a measured one from the Crystallography Open Database"}, "values": {"electron_phonon_coupling_lambda": 0.39, "lambda_by_the_element_that_moves": {"Y": 0.16, "Al": 0.08, "Si": 0.15}, "three_lowest_branches_share_of_lambda_percent": 20, "most_strongly_coupled_share_of_the_zone_that_gives_half_of_lambda_percent": 35, "superconducting_temperature_K": 0.34, "superconducting_temperature_at_other_mu_star_K": {"0.10": 0.87, "0.16": 0}, "superconducting_temperature_anisotropic_K": 0.42, "superconducting_temperature_by_mcmillans_formula_K": 0.39, "superconducting_temperature_by_allen_and_dynes_formula_K": 0.4, "superconducting_gap_meV": 0.052, "london_penetration_depth_nm": 58, "coherence_length_nm": 1500, "sommerfeld_coefficient_with_phonon_enhancement_mJ_per_K2_per_mol_of_formula_units": 7.8, "states_of_both_spins_at_fermi_level_per_eV_per_atom": 0.48, "plasma_energy_eV": 4.0, "root_mean_square_fermi_speed_1e6_m_per_s": 0.51, "coupling_weighted_logarithmic_mean_phonon_energy_meV": 24, "coupling_weighted_root_mean_square_phonon_energy_meV": 28, "lambda_times_mean_square_phonon_energy_meV2": 300, "phonon_energy_below_which_half_of_lambda_lies_meV": 23, "highest_phonon_energy_meV": 48}, "ground_state": {"method": "r²SCAN", "program": "dft", "energy_above_hull_meV_per_atom": 0, "magnetic_order": "none"}, "notes_on_the_results": {"notes": ["The anisotropic transition temperature is from equations that let the gap vary over the Fermi surface, and follow the density of states away from the Fermi level. At a quarter of that temperature, the middle 90% of the states at the Fermi level have gaps of 0.044 to 0.080 meV, a spread of 60% of their mean. With a transition under 1 K, that spread is unsure, and isn't among the values.", "With an eighth of the points on the mesh for the Fermi surface, λ comes out 3% lower, and the transition within 0.1 K. The full mesh's density of states is within 3% of the converged one. The phonons' own mesh wasn't refined. At q = (0, 0.5, 0.5) and q = (0.5, 0, 0.5) in the reciprocal axes of the cell that is given, where a distortion would double the primitive cell, the phonons are merely interpolated, so an instability there could be missed."]}, "run_times": {"this_property": ["r²SCAN single point, 2 runs (5 atoms): 5 s (96 k-points) and 13 s (864 k-points) on 4 vCPUs (AMD EPYC).", "r²SCAN relaxation (5 atoms, 576 k-points, 5 steps): 8 s on 16 vCPUs (AMD EPYC).", "r²SCAN DFPT electron–phonon coupling with its ground state, Boltzmann resistivity and Eliashberg equations (5 atoms, 432 k-points, 16-point q-mesh, 8,192-point fine k- and q-mesh): 42 min on 16 vCPUs (AMD EPYC).", "Together these used 11 vCPU-hours."]}}